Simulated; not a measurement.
{"formula": "ZrO2", "space_group": "P2_1/c", "property": "point defect", "of": {"defect": "Al on Zr's site"}, "method": {"name": "DD-RSH-CAM supercell at one k-point, with the atoms relaxed from where r²SCAN left them after a search in PBEsol, and corrected for its size, with r²SCAN's changes of energy in a larger supercell of 144 atoms", "program": "VASP 6.6.1, with our DFT code for the band gap and the permittivities, and pydefect 0.10.1 for the correction", "known_error": "Four deep acceptors' levels were 0.4 to 1.2 eV deeper than measured; those tests had no larger supercell and no relaxation in the hybrid."}, "notes": ["Charges from +1 to −1 were calculated, in a supercell of 72 atoms whose images lie 9.6 Å apart. There, at one mean-value k-point, away from Γ, VASP relaxed 28 defect structures with PBEsol, and then, with r²SCAN, the best at each charge that the defect held. A relaxation stops, often at its first step in the second functional, once it is predicted to gain under 4 meV more in the first or 8 meV in the second, and that gain is counted. One that runs out of steps may have up to 50 meV left. The size correction (after Kumagai and Oba) uses a static permittivity of 17 to 23 by axis.", "This Al has no valence electron left to give once the defect's charge is −1, so at +1 the further holes are on the host's atoms, some of which may have formed a new bond. Only the nearest neighbours are listed, so longer bonds may be left out.", "The remaining notes are on the crystal's structure and ground state.", "The gap in r²SCAN is typically 20 to 30% too narrow, by our tests."], "structure": {"cell": {"a": 5.154, "b": 5.225, "c": 5.332, "beta": 99.41}, "sites": [["Zr", "4e", 0.2239, 0.0422, 0.2903], ["O", "4e", 0.0503, 0.7427, 0.5222], ["O", "4e", 0.4313, 0.1674, 0.6551]], "relaxed_in": "r²SCAN", "starting_structure": "a measured one from the Crystallography Open Database"}, "values": {"host_band_gap_eV": 6.27, "stable_charges": [1, -1], "transition_levels": [{"charges": "+1/-1", "above_valence_band_eV": 2.03, "below_conduction_band_eV": 4.24}]}, "ground_state": {"method": "r²SCAN", "program": "our DFT code", "energy_above_hull_meV_per_atom": 0, "magnetic_order": "none"}, "notes_on_the_results": {"notes": ["VASP then relaxed the perfect cell and three of the defect's structures in DD-RSH-CAM, on the same lattice. The perfect cell's atoms moved by up to 0.05 Å, which gained 0.12 eV, and the defect's structures were given the same moves beforehand. The valence-band top is the perfect cell's highest level, moved by r²SCAN's step from its k-point to the true top. The gap of 6.27 eV is DD-RSH-CAM's by our DFT code on r²SCAN's structure, plus the 0.11 eV by which relaxing widened it at the cell's k-point. DD-RSH-CAM's share of exact exchange falls from 100% at short range to 21% at long range, which is the inverse of the crystal's electronic permittivity, and is half way between at 0.3 Å. Where a band edge is made of d levels whose shell isn't full, DD-RSH-CAM's gap can be far too wide: by 1 to 3 eV in the monoxides from MnO to NiO (Liu et al., 2020, J. Phys.: Condens. Matter 32, 015502). In our tests it is 0.7 eV too wide in TiO₂, whose shell is empty, and in LiCoO₂, whose cobalt has no moment, it is 6.5 eV where HSE06 gives 4.2.", "With r²SCAN, VASP also relaxed the states that are stable or nearly so in a larger supercell, of 144 atoms whose images lie 12.5 Å apart, and corrected them likewise. That changed their energies by +0.06 eV at +1, +0.02 eV at 0 and +0.03 eV at −1. DD-RSH-CAM wasn't run in that cell, and its energies at those charges are given the same changes.", "As the Fermi level rises through the gap, the defect's charge goes from +1 to −1. (+1/−1) lies 2.03 eV above the valence-band top and 4.24 eV below the conduction-band bottom. It takes more than one electron at once (negative U), and there the charge 0 lies 0.14 eV higher.", "Counting from the valence-band top, the study from r²SCAN's energies, in HSE06's gap of 5.2 eV, has (+1/−1) at 1.14 eV. That puts (+1/−1) 4.07 eV below HSE06's conduction-band bottom.", "At a charge of −1, it has 6 O at 1.87 to 2.18 Å, where Zr had 7 O at 2.05 to 2.28 Å. At a charge of +1, it has 6 O at 1.82 to 2.32 Å, where Zr had 7 O at 2.05 to 2.28 Å, and lies 0.5 Å off the site, and one O atom has moved 1.1 Å off its site.", "The defect's own relaxation in DD-RSH-CAM gained 0.06 eV at +1, 0.20 eV at 0 and 0.02 eV at −1.", "The following capture's numbers are only for information, and aren't settled, since one of its two states isn't counted as stable. At a charge of 0 the defect can capture an electron from the conduction-band bottom, which frees 4.38 eV. The atoms then move, by 2.7 amu^½ Å in mass-weighted distance, and give 1.53 eV to phonons, so the emission peaks at 2.85 eV. Of that relaxation, 0.37 eV is the correction for the cell's size, mostly for the ions' polarisation beyond it. The motion and its forces are only those within the cell. By the forces that set off that motion, the phonons' mean energy is 53 meV, and so the Huang–Rhys factor is 29. That makes the band 0.67 eV wide at half its height in the cold, and 0.76 eV at 300 K. The two states' parabolas cross 1.3 eV up, which is the classical barrier to capture without light. Any error in DD-RSH-CAM's gap passes into these energies. This capture is at the level (0/−1), 1.90 eV above the valence-band top and 4.38 eV below the conduction-band bottom. That isn't among the levels above, since the state at a charge of 0 misses being stable by 0.14 eV where it comes nearest. In that state, with one unpaired electron and 84% of the atoms' spin on one O, it has 6 O at 1.85 to 2.08 Å, where Zr had 7 O at 2.05 to 2.28 Å, and lies 0.4 Å off the site."]}, "run_times": {"this_property": ["Our DFT code, r²SCAN DFPT permittivity and Born charges with their ground state (12 atoms, 72 k-points, further k-points of its own for the field's response): 9 s on 16 vCPUs (Intel Xeon).", "Our DFT code, RPA@r²SCAN dielectric matrix at one q-point with its ground state (12 atoms, 4 k-points, 1,272 empty bands, 150 eV screening cutoff): 15 s on 16 vCPUs (AMD EPYC).", "Our DFT code, DD-RSH-CAM single point (12 atoms, 40 k-points): 30 s on 16 vCPUs (Intel Xeon).", "Our DFT code, DD-RSH-CAM's screened stand-in single point with band energies (12 atoms, 40 k-points, bands at 5 k-points): 45 s on 16 vCPUs (AMD EPYC).", "Our DFT code, r²SCAN single point (12 atoms, 72 k-points): 8 s on 4 vCPUs (AMD EPYC).", "Our DFT code, HSE06 single point with band energies (12 atoms, 40 k-points, bands at 5 k-points): 29 s on 16 vCPUs (AMD EPYC).", "Our DFT code, r²SCAN single point with band energies (12 atoms, 126 k-points, bands at 4 k-points): 7 s on 4 vCPUs (AMD EPYC).", "Our DFT code, r²SCAN DFPT Γ-point phonons, permittivity and Born charges with their ground state (12 atoms, 72 k-points, further k-points of its own for the field's response): 28 s on 16 vCPUs (Intel Xeon).", "pydefect, finite-size charge corrections, 32 runs: 1 to 4 s each on 4 vCPUs, summing to 78 s.", "Its runs, timed or not, include those on the perfect crystal, and the semilocal search for the defect's structures."]}}